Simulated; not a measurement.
{"subject": "A step of wet etching: the Si–O bond of Si(OH)₂–O in the ring Si(OH)₂O(SiH₂O)₃, attacked in water by HF with HCl, with 3 further water molecules", "context": "The cluster is a free molecule that stands for one site of SiO₂, with no lattice to hold it. The etchant is met in HF–HCl cleans. Clusters and etchants are crossed systematically, so this needn't be a workable etch, and one step's rate isn't a film's etch rate.", "cluster_smiles": "O[Si:1]1(O)O[SiH2]O[SiH2]O[SiH2][O:2]1", "etchant_smiles": "[FH:3].Cl", "numbered_atoms": "1 is the centre, 2 leaves it, and 3 or an atom like it attacks. Protons on N, O, S and halogens are free to move, so the names are of the starting forms.", "total_charge": 0, "method": {"search": "A learned potential (OrbMol-v2), with a correction for the solvent that we fitted to DFT, searched at random for the complexes, intermediates and saddles, with protons passing directly or by way of the other molecules. It kept only paths on which the named etchant breaks the named bond, though a water may bind the centre too, and which leave the cluster's other bonds whole. So an attack by another of the molecules, on another bond or on a capping group may be faster. Most of that search ran on a quicker network that we taught to copy the potential, which then refined the lowest. All structures are closed shells, so no path by way of radicals, or of the solid's own electrons and holes, was searched.", "structures_and_vibrations": "B3LYP-D4 in PySCF, in a C-PCM continuum of water with SMD's radii (but at least 2 Å for metals), then converged the lowest candidates, followed each saddle downhill to both its ends by relaxations in short steps, and gave the vibrations, by differences of its forces. Its basis is def2-SVP on H to F, and def2-TZVP on heavier atoms without the main groups' f functions, with diffuse functions on N, chalcogens and halogens. Every structure, vibration and energy here is from DFT or beyond. ", "energies": "Final energies are single points by PySCF, in the def2-TZVPD basis with density fitting, in SMD's continuum of water at 25 °C, with SMD18's radii for Br and I and at least 2 Å for each metal. Elements past Kr have def2's scalar-relativistic core potentials, and there is no other relativity, no spin–orbit coupling and no counterpoise correction. The second continuum is C-PCM, with 1.2 times the van der Waals radii (1.32 Å for H, and at least 2.4 Å for metals) and no surface tensions. The values in a vacuum are on the same structures. There most ions with two or more negative charges don't bind their last electrons, which only the basis holds in. CCSD(T) is a composite estimate of its basis limit in a vacuum, with ωB97M-V's solvation energy added: Hartree–Fock in quadruple zeta, MP2's correlation extrapolated from triple and quadruple zeta (both by PySCF), and Psi4's DLPNO-CCSD(T) less its local MP2 in triple zeta, with its normal cut-offs, but for a tight one on pairs and looser ones on triples. The bases are jun-cc-pV(n+d)Z for H, B to F and Al to Cl, cc-pwCVnZ for the d block, and aug-cc-pwCVnZ less its highest diffuse shell for the heavier p block, with core potentials from Cu on. The d block's outer cores and the heavier p block's d shells are correlated, and other cores are frozen. On 14 small reactions of ours, the local approximation was 0.014 eV (0.6% of their mean size) from canonical CCSD(T) on average, and at most 0.04 eV (3%), and bound every complex a little too weakly.", "charges_and_bond_orders": "Charges, Wiberg's bond orders (both in intrinsic atomic orbitals) and frontier levels are ωB97M-V's in SMD. Atoms are numbered by their lines in that point's own structure, and angles are in degrees.", "free_energies": "A free energy adds to each method's energy the zero-point and thermal terms of a rigid rotor and harmonic oscillator, with Grimme's free-rotor entropy for soft modes, at 1 mol/L. Each state is the lowest arrangement that was found for it, with no symmetry number or entropy of conformers, so values are for one bond. Changes of conformer and of hydrogen bonds, the moves of protons away from an intermediate's centre or within the reactants' and products' complexes, and a metal's uptake of water are all taken to be fast.", "barriers_and_rates": "The barrier is the largest rise in free energy along the path, from the separate reactants, their complex, or any intermediate that is reached before that rise's top. B3LYP-D4, with estimated thermal terms, judges which minima off the path are so reached. But where such a minimum seemed deep enough to raise the barrier, and its way in lay within about 30 kJ/mol of that top, ωB97M-V at 25 °C settles it for all methods. Every method's barrier is along the path that is lowest by ωB97M-V, which needn't be its own lowest. Rates are Eyring's, with no tunnelling or recrossing. The continuum is that of pure water at 25 °C at every temperature, which is a rough stand-in for a hot or concentrated bath, and its own entropy is counted in the energy. Bringing molecules together costs a gas's entropy here, so a barrier from the separate reactants probably grows too fast with temperature, by roughly 15 kJ/mol in 100 K, and these rates give no reliable activation energy."}, "known_errors": "These calculations missed their check against measurements, in every method. On 31 measured rates of molecules in water, ωB97M-V's barriers are 13 kJ/mol (17%) off on average, which is over a hundredfold in rate. It orders 49 of 53 clearly different pairs of molecules' rates rightly, but its differences are about as far off as the measured ones are large. Against 19 etch rates of Si, Ge and their compounds, each taken as one site's barrier, it's 27 kJ/mol (30%) off, and orders only 16 of 21 clear pairs rightly, so it doesn't predict selectivities. Its 22 activation energies are 30 kJ/mol (51%) too low on average. No molecule tested an oxidation, fluoride's attack on Si, or any bond of Si or Ge but Si–O, and nothing tested HfO₂, ZrO₂, a low-k film or any III–V compound but AlN. For Si–O bonds, ωB97M-V's barriers are 13 kJ/mol (19%) too high on average for four methylsiloxanes with H₃O⁺ and OH⁻, but 30 (30%) too low against six etch rates of silica. In our own tests, three new searches in place of the one, with an earlier and less thorough way of following them up, moved 102 barriers by 4 kJ/mol (6%) on average, 13 of them by over 10, and by at most 26. Converging and vibrating the structures again in a triple-zeta basis on every atom moved 21 smaller cases' barriers by 1.2 kJ/mol (1.4%) on average, and by at most 4. The forces leave out the grid's response. Adding it, on a finer grid, moved 34 structures' free energies by 0.3 kJ/mol on average (0.4% of a typical barrier), and by at most 3.", "separate_reactants": {"about": "The zero of every level is the cluster alone at 1 mol/L, and the etchant together with its waters at 1 mol/L, each in the continuum. That leaves out the coming together of Cl⁻, H₃O⁺ and HF from a dilute bath, whose free energy is +45 kJ/mol by ωB97M-V at 1 mol/L, from three waters round each.", "cluster": {"centre": "Si2", "centre's_charge": 1.97, "centre's_neighbours": [{"atoms": "Si2–O10", "group": "O(Si), which leaves", "length_ang": 1.622, "bond_order": 0.71, "charge": -1.02, "hydrogen_bonds_accepted": 0}, {"atoms": "Si2–O1", "group": "OH", "length_ang": 1.634, "bond_order": 0.75, "charge": -0.91, "hydrogen_bonds_accepted": 0, "angle_from_the_leaving_atom": 105}, {"atoms": "Si2–O3", "group": "OH", "length_ang": 1.631, "bond_order": 0.76, "charge": -0.91, "hydrogen_bonds_accepted": 0, "angle_from_the_leaving_atom": 111}, {"atoms": "Si2–O4", "group": "O(Si)", "length_ang": 1.618, "bond_order": 0.72, "charge": -1.02, "hydrogen_bonds_accepted": 0, "angle_from_the_leaving_atom": 111}], "highest_filled_eV": -10.744, "lowest_empty_eV": 0.69, "imaginary_modes_counted_as_real_per_cm": ["8i"]}, "etchant_with_its_waters": {"molecules": "Cl⁻ + HF + H₃O⁺ + 2 H₂O", "highest_filled_eV": -9.801, "imaginary_modes_counted_as_real_per_cm": ["38i"]}}, "mechanism": "associative: the centre takes a new group, and the bond breaks afterwards", "lowest_path_found": [{"point": "the reactants' complex", "molecules": "Si₄H₈O₆ + HF + Cl⁻ + H₃O⁺ + 2 H₂O", "free_energy_at_25_C_kJ_per_mol": {"ωB97M-V": 21.5, "PBE0-D3(BJ)": 16.6, "r²SCAN-D4": 18.0, "LC-ωPBE-D3(BJ)": 21.8, "ωB97M-V in C-PCM": 24.1}, "energy_without_thermal_terms_by_ωB97M-V_kJ_per_mol": -51.9, "centre": "Si2", "centre's_charge": 1.96, "centre's_neighbours": [{"atoms": "Si2–O10", "group": "O(Si), which leaves", "length_ang": 1.613, "bond_order": 0.73, "charge": -1.01, "hydrogen_bonds_accepted": 0}, {"atoms": "Si2–O1", "group": "OH", "length_ang": 1.628, "bond_order": 0.77, "charge": -0.91, "hydrogen_bonds_accepted": 0, "angle_from_the_leaving_atom": 105}, {"atoms": "Si2–O3", "group": "OH", "length_ang": 1.639, "bond_order": 0.72, "charge": -0.88, "hydrogen_bonds_accepted": 1, "angle_from_the_leaving_atom": 109}, {"atoms": "Si2–O4", "group": "O(Si)", "length_ang": 1.624, "bond_order": 0.72, "charge": -1.01, "hydrogen_bonds_accepted": 0, "angle_from_the_leaving_atom": 111}]}, {"point": "saddle 1", "what": "Between the two ends of its descents, Si2–F11 forms, H24 moves from F11 to O14, H26 moves from O13 to O3 and H28 moves from O14 to O15.", "unstable_mode_per_cm": "231i", "that_mode_mostly_changes": ["Si2–F11", "O13–H26", "F11–H24"], "free_energy_at_25_C_kJ_per_mol": {"ωB97M-V": 51.7, "PBE0-D3(BJ)": 59.8, "r²SCAN-D4": 50.5, "LC-ωPBE-D3(BJ)": 58.4, "ωB97M-V in C-PCM": 58.0}, "energy_without_thermal_terms_by_ωB97M-V_kJ_per_mol": -18.1, "centre": "Si2", "centre's_charge": 1.93, "centre's_neighbours": [{"atoms": "Si2–O10", "group": "O(Si), which leaves", "length_ang": 1.615, "bond_order": 0.75, "charge": -1.01, "hydrogen_bonds_accepted": 0}, {"atoms": "Si2–O1", "group": "OH", "length_ang": 1.615, "bond_order": 0.79, "charge": -0.92, "hydrogen_bonds_accepted": 0, "angle_from_the_leaving_atom": 117}, {"atoms": "Si2–O3", "group": "OH₂", "length_ang": 1.761, "bond_order": 0.51, "charge": -0.73, "hydrogen_bonds_accepted": 0, "angle_from_the_leaving_atom": 97}, {"atoms": "Si2–O4", "group": "O(Si)", "length_ang": 1.621, "bond_order": 0.74, "charge": -1.01, "hydrogen_bonds_accepted": 0, "angle_from_the_leaving_atom": 118}, {"atoms": "Si2–F11", "group": "F", "length_ang": 2.288, "bond_order": 0.17, "charge": -0.58, "hydrogen_bonds_accepted": 1, "angle_from_the_leaving_atom": 81}], "other_changing_bonds": [{"atoms": "O3–H26", "length_ang": 1.108, "bond_order": 0.52}, {"atoms": "F11–H24", "length_ang": 1.242, "bond_order": 0.32}, {"atoms": "O13–H26", "length_ang": 1.338, "bond_order": 0.31}, {"atoms": "O14–H24", "length_ang": 1.118, "bond_order": 0.51}, {"atoms": "O14–H28", "length_ang": 1.03, "bond_order": 0.64}, {"atoms": "O15–H28", "length_ang": 1.529, "bond_order": 0.19}]}, {"point": "intermediate 1", "what": "an adduct", "molecules": "Si₄H₉O₆F + Cl⁻ + H₃O⁺ + 2 H₂O", "free_energy_at_25_C_kJ_per_mol": {"ωB97M-V": 15.0, "PBE0-D3(BJ)": 24.6, "r²SCAN-D4": 18.6, "LC-ωPBE-D3(BJ)": 22.7, "ωB97M-V in C-PCM": 15.3}, "energy_without_thermal_terms_by_ωB97M-V_kJ_per_mol": -68.7, "centre": "Si2", "centre's_charge": 1.92, "centre's_neighbours": [{"atoms": "Si2–O10", "group": "O(Si), which leaves", "length_ang": 1.651, "bond_order": 0.69, "charge": -1.02, "hydrogen_bonds_accepted": 0}, {"atoms": "Si2–O1", "group": "OH", "length_ang": 1.676, "bond_order": 0.69, "charge": -0.84, "hydrogen_bonds_accepted": 1, "angle_from_the_leaving_atom": 120}, {"atoms": "Si2–O3", "group": "OH₂", "length_ang": 1.865, "bond_order": 0.41, "charge": -0.7, "hydrogen_bonds_accepted": 0, "angle_from_the_leaving_atom": 87}, {"atoms": "Si2–O4", "group": "O(Si)", "length_ang": 1.65, "bond_order": 0.69, "charge": -1.02, "hydrogen_bonds_accepted": 0, "angle_from_the_leaving_atom": 120}, {"atoms": "Si2–F11", "group": "F", "length_ang": 1.715, "bond_order": 0.49, "charge": -0.62, "hydrogen_bonds_accepted": 0, "angle_from_the_leaving_atom": 93}]}, {"point": "saddle 2", "what": "Between the two ends of its descents, H28 moves from O14 to O10.", "unstable_mode_per_cm": "469i", "that_mode_mostly_changes": ["O14–H28", "O10–H28"], "free_energy_at_25_C_kJ_per_mol": {"ωB97M-V": 53.7, "PBE0-D3(BJ)": 60.0, "r²SCAN-D4": 52.5, "LC-ωPBE-D3(BJ)": 55.5, "ωB97M-V in C-PCM": 55.6}, "energy_without_thermal_terms_by_ωB97M-V_kJ_per_mol": -16.7, "centre": "Si2", "centre's_charge": 1.94, "centre's_neighbours": [{"atoms": "Si2–O10", "group": "OH(Si), which leaves", "length_ang": 1.859, "bond_order": 0.42, "charge": -0.9, "hydrogen_bonds_accepted": 0}, {"atoms": "Si2–O1", "group": "OH₂", "length_ang": 1.728, "bond_order": 0.56, "charge": -0.71, "hydrogen_bonds_accepted": 0, "angle_from_the_leaving_atom": 85}, {"atoms": "Si2–O3", "group": "OH", "length_ang": 1.65, "bond_order": 0.74, "charge": -0.88, "hydrogen_bonds_accepted": 0, "angle_from_the_leaving_atom": 86}, {"atoms": "Si2–O4", "group": "O(Si)", "length_ang": 1.644, "bond_order": 0.7, "charge": -1.01, "hydrogen_bonds_accepted": 0, "angle_from_the_leaving_atom": 91}, {"atoms": "Si2–F11", "group": "F", "length_ang": 1.673, "bond_order": 0.54, "charge": -0.63, "hydrogen_bonds_accepted": 0, "angle_from_the_leaving_atom": 173}], "other_changing_bonds": [{"atoms": "O10–H28", "length_ang": 1.171, "bond_order": 0.45}, {"atoms": "O14–H28", "length_ang": 1.252, "bond_order": 0.38}]}, {"point": "intermediate 2", "what": "an adduct", "molecules": "Si₄H₁₀O₆F⁺ + Cl⁻ + 3 H₂O", "free_energy_at_25_C_kJ_per_mol": {"ωB97M-V": 43.7, "PBE0-D3(BJ)": 49.6, "r²SCAN-D4": 44.2, "LC-ωPBE-D3(BJ)": 45.0, "ωB97M-V in C-PCM": 40.0}, "energy_without_thermal_terms_by_ωB97M-V_kJ_per_mol": -21.5, "centre": "Si2", "centre's_charge": 1.94, "centre's_neighbours": [{"atoms": "Si2–O10", "group": "OH(Si), which leaves", "length_ang": 1.864, "bond_order": 0.41, "charge": -0.87, "hydrogen_bonds_accepted": 0}, {"atoms": "Si2–O1", "group": "OH", "length_ang": 1.648, "bond_order": 0.76, "charge": -0.9, "hydrogen_bonds_accepted": 0, "angle_from_the_leaving_atom": 87}, {"atoms": "Si2–O3", "group": "OH₂", "length_ang": 1.711, "bond_order": 0.58, "charge": -0.74, "hydrogen_bonds_accepted": 0, "angle_from_the_leaving_atom": 86}, {"atoms": "Si2–O4", "group": "O(Si)", "length_ang": 1.646, "bond_order": 0.68, "charge": -1.01, "hydrogen_bonds_accepted": 0, "angle_from_the_leaving_atom": 88}, {"atoms": "Si2–F11", "group": "F", "length_ang": 1.68, "bond_order": 0.54, "charge": -0.63, "hydrogen_bonds_accepted": 0, "angle_from_the_leaving_atom": 175}], "imaginary_modes_counted_as_real_per_cm": ["4i"]}, {"point": "saddle 3", "what": "Between the two ends of its descents, H24 moves from O3 to O13.", "unstable_mode_per_cm": "394i", "that_mode_mostly_changes": ["O13–H24", "O3–H24"], "free_energy_at_25_C_kJ_per_mol": {"ωB97M-V": 43.2, "PBE0-D3(BJ)": 48.5, "r²SCAN-D4": 42.7, "LC-ωPBE-D3(BJ)": 44.0, "ωB97M-V in C-PCM": 40.2}, "energy_without_thermal_terms_by_ωB97M-V_kJ_per_mol": -20.7, "note": "By ωB97M-V, with the thermal terms, it lies under a neighbouring minimum, and so is no barrier from that side.", "centre": "Si2", "centre's_charge": 1.94, "centre's_neighbours": [{"atoms": "Si2–O10", "group": "OH(Si), which leaves", "length_ang": 1.884, "bond_order": 0.39, "charge": -0.86, "hydrogen_bonds_accepted": 0}, {"atoms": "Si2–O1", "group": "OH", "length_ang": 1.65, "bond_order": 0.76, "charge": -0.9, "hydrogen_bonds_accepted": 0, "angle_from_the_leaving_atom": 86}, {"atoms": "Si2–O3", "group": "OH₂", "length_ang": 1.695, "bond_order": 0.61, "charge": -0.77, "hydrogen_bonds_accepted": 0, "angle_from_the_leaving_atom": 86}, {"atoms": "Si2–O4", "group": "O(Si)", "length_ang": 1.648, "bond_order": 0.67, "charge": -1.01, "hydrogen_bonds_accepted": 0, "angle_from_the_leaving_atom": 88}, {"atoms": "Si2–F11", "group": "F", "length_ang": 1.683, "bond_order": 0.53, "charge": -0.63, "hydrogen_bonds_accepted": 0, "angle_from_the_leaving_atom": 176}], "other_changing_bonds": [{"atoms": "O3–H24", "length_ang": 1.171, "bond_order": 0.44}, {"atoms": "O13–H24", "length_ang": 1.24, "bond_order": 0.39}]}, {"point": "intermediate 3", "what": "an adduct", "molecules": "Si₄H₉O₆F + Cl⁻ + H₃O⁺ + 2 H₂O", "free_energy_at_25_C_kJ_per_mol": {"ωB97M-V": 40.1, "PBE0-D3(BJ)": 47.4, "r²SCAN-D4": 43.6, "LC-ωPBE-D3(BJ)": 44.4, "ωB97M-V in C-PCM": 41.7}, "energy_without_thermal_terms_by_ωB97M-V_kJ_per_mol": -42.0, "centre": "Si2", "centre's_charge": 1.93, "centre's_neighbours": [{"atoms": "Si2–O10", "group": "OH(Si), which leaves", "length_ang": 1.953, "bond_order": 0.35, "charge": -0.85, "hydrogen_bonds_accepted": 0}, {"atoms": "Si2–O1", "group": "OH", "length_ang": 1.673, "bond_order": 0.68, "charge": -0.86, "hydrogen_bonds_accepted": 1, "angle_from_the_leaving_atom": 84}, {"atoms": "Si2–O3", "group": "OH", "length_ang": 1.664, "bond_order": 0.7, "charge": -0.87, "hydrogen_bonds_accepted": 1, "angle_from_the_leaving_atom": 83}, {"atoms": "Si2–O4", "group": "O(Si)", "length_ang": 1.637, "bond_order": 0.71, "charge": -1.01, "hydrogen_bonds_accepted": 0, "angle_from_the_leaving_atom": 90}, {"atoms": "Si2–F11", "group": "F", "length_ang": 1.677, "bond_order": 0.54, "charge": -0.63, "hydrogen_bonds_accepted": 0, "angle_from_the_leaving_atom": 176}]}, {"point": "saddle 4", "what": "Between the two ends of its descents, Si2–O10 breaks.", "unstable_mode_per_cm": "93i", "that_mode_mostly_changes": ["Si2–O10"], "free_energy_at_25_C_kJ_per_mol": {"ωB97M-V": 39.1, "PBE0-D3(BJ)": 48.5, "r²SCAN-D4": 45.0, "LC-ωPBE-D3(BJ)": 45.8, "ωB97M-V in C-PCM": 40.0}, "energy_without_thermal_terms_by_ωB97M-V_kJ_per_mol": -39.5, "note": "By ωB97M-V, with the thermal terms, it lies under a neighbouring minimum, and so is no barrier from that side.", "centre": "Si2", "centre's_charge": 1.94, "centre's_neighbours": [{"atoms": "Si2–O10", "group": "OH(Si), which leaves", "length_ang": 2.181, "bond_order": 0.23, "charge": -0.86, "hydrogen_bonds_accepted": 0}, {"atoms": "Si2–O1", "group": "OH", "length_ang": 1.637, "bond_order": 0.75, "charge": -0.88, "hydrogen_bonds_accepted": 0, "angle_from_the_leaving_atom": 80}, {"atoms": "Si2–O3", "group": "OH", "length_ang": 1.654, "bond_order": 0.71, "charge": -0.86, "hydrogen_bonds_accepted": 1, "angle_from_the_leaving_atom": 84}, {"atoms": "Si2–O4", "group": "O(Si)", "length_ang": 1.626, "bond_order": 0.72, "charge": -1.01, "hydrogen_bonds_accepted": 0, "angle_from_the_leaving_atom": 86}, {"atoms": "Si2–F11", "group": "F", "length_ang": 1.661, "bond_order": 0.55, "charge": -0.6, "hydrogen_bonds_accepted": 1, "angle_from_the_leaving_atom": 176}]}, {"point": "the products' complex", "molecules": "Si₄H₉O₆F + Cl⁻ + H₃O⁺ + 2 H₂O", "free_energy_at_25_C_kJ_per_mol": {"ωB97M-V": 7.1, "PBE0-D3(BJ)": 4.6, "r²SCAN-D4": 4.5, "LC-ωPBE-D3(BJ)": 12.7, "ωB97M-V in C-PCM": 8.1}, "energy_without_thermal_terms_by_ωB97M-V_kJ_per_mol": -66.0, "centre": "Si2", "centre's_charge": 2.01, "centre's_neighbours": [{"atoms": "Si2–O10", "group": "OH(Si), which leaves", "length_ang": 4.333, "bond_order": 0, "charge": -0.87, "hydrogen_bonds_accepted": 1}, {"atoms": "Si2–O1", "group": "OH", "length_ang": 1.613, "bond_order": 0.8, "charge": -0.92, "hydrogen_bonds_accepted": 0}, {"atoms": "Si2–O3", "group": "OH", "length_ang": 1.627, "bond_order": 0.74, "charge": -0.9, "hydrogen_bonds_accepted": 1}, {"atoms": "Si2–O4", "group": "O(Si)", "length_ang": 1.609, "bond_order": 0.73, "charge": -1.02, "hydrogen_bonds_accepted": 0}, {"atoms": "Si2–F11", "group": "F", "length_ang": 1.606, "bond_order": 0.62, "charge": -0.58, "hydrogen_bonds_accepted": 0}]}], "barrier": {"at_25_C_kJ_per_mol": {"ωB97M-V": 53.7, "PBE0-D3(BJ)": 60.0, "r²SCAN-D4": 52.5, "LC-ωPBE-D3(BJ)": 58.4, "ωB97M-V in C-PCM": 58.0}, "range_over_the_methods_kJ_per_mol": 7.5, "that_range_as_percent_of_ωB97M-V's_barrier": 14, "by_ωB97M-V_it_runs": "from the separate reactants to saddle 2", "its_parts_by_ωB97M-V_kJ_per_mol": {"energy_in_a_vacuum": -14.7, "the_continuum": -1.9, "zero_point_energy": 9.3, "thermal_enthalpy": -1.1, "minus_T_times_entropy": 62.1}, "the_same_rise_by_the_structures'_B3LYP-D4_kJ_per_mol": 62.8}, "rates": [{"celsius": 25, "barrier_by_ωB97M-V_kJ_per_mol": 53.7, "log10_of_the_rate_per_second_with_1_mol_per_L_of_etchant_with_its_parts_together": {"ωB97M-V": 3.4, "PBE0-D3(BJ)": 2.3, "r²SCAN-D4": 3.6, "LC-ωPBE-D3(BJ)": 2.6, "ωB97M-V in C-PCM": 2.6}}, {"celsius": 80, "barrier_by_ωB97M-V_kJ_per_mol": 65.1, "log10_of_the_rate_per_second_with_1_mol_per_L_of_etchant_with_its_parts_together": {"ωB97M-V": 3.2, "PBE0-D3(BJ)": 2.3, "r²SCAN-D4": 3.4, "LC-ωPBE-D3(BJ)": 2.6, "ωB97M-V in C-PCM": 2.6}}], "another_path": {"mechanism": "associative: the centre takes a new group, and the bond breaks afterwards", "points": ["the reactants' complex", {"point": "saddle 5", "what": "Between the two ends of its descents, Si2–F11 forms and H28 moves from F11 to O14.", "unstable_mode_per_cm": "181i", "that_mode_mostly_changes": ["Si2–F11", "F11–H28"], "free_energy_at_25_C_kJ_per_mol": {"ωB97M-V": 57.0, "PBE0-D3(BJ)": 62.6, "r²SCAN-D4": 56.4, "LC-ωPBE-D3(BJ)": 61.0, "ωB97M-V in C-PCM": 65.1}, "energy_without_thermal_terms_by_ωB97M-V_kJ_per_mol": -21.3, "centre": "Si2", "centre's_charge": 1.9, "centre's_neighbours": [{"atoms": "Si2–O10", "group": "O(Si), which leaves", "length_ang": 1.634, "bond_order": 0.7, "charge": -1.01, "hydrogen_bonds_accepted": 0}, {"atoms": "Si2–O1", "group": "OH", "length_ang": 1.668, "bond_order": 0.69, "charge": -0.85, "hydrogen_bonds_accepted": 1, "angle_from_the_leaving_atom": 116}, {"atoms": "Si2–O3", "group": "OH", "length_ang": 1.641, "bond_order": 0.76, "charge": -0.89, "hydrogen_bonds_accepted": 0, "angle_from_the_leaving_atom": 118}, {"atoms": "Si2–O4", "group": "O(Si)", "length_ang": 1.693, "bond_order": 0.61, "charge": -1.01, "hydrogen_bonds_accepted": 1, "angle_from_the_leaving_atom": 100}, {"atoms": "Si2–F11", "group": "F", "length_ang": 2.12, "bond_order": 0.24, "charge": -0.6, "hydrogen_bonds_accepted": 1, "angle_from_the_leaving_atom": 82}], "other_changing_bonds": [{"atoms": "F11–H28", "length_ang": 1.266, "bond_order": 0.3}, {"atoms": "O14–H28", "length_ang": 1.107, "bond_order": 0.52}]}, {"point": "intermediate 4", "what": "an adduct", "molecules": "Si₄H₈O₆F⁻ + Cl⁻ + 2 H₃O⁺ + H₂O", "free_energy_at_25_C_kJ_per_mol": {"ωB97M-V": 47.9, "PBE0-D3(BJ)": 51.5, "r²SCAN-D4": 45.8, "LC-ωPBE-D3(BJ)": 50.3, "ωB97M-V in C-PCM": 55.0}, "energy_without_thermal_terms_by_ωB97M-V_kJ_per_mol": -36.4, "centre": "Si2", "centre's_charge": 1.91, "centre's_neighbours": [{"atoms": "Si2–O10", "group": "O(Si), which leaves", "length_ang": 1.812, "bond_order": 0.47, "charge": -0.97, "hydrogen_bonds_accepted": 1}, {"atoms": "Si2–O1", "group": "OH", "length_ang": 1.692, "bond_order": 0.65, "charge": -0.85, "hydrogen_bonds_accepted": 1, "angle_from_the_leaving_atom": 87}, {"atoms": "Si2–O3", "group": "OH", "length_ang": 1.68, "bond_order": 0.68, "charge": -0.87, "hydrogen_bonds_accepted": 1, "angle_from_the_leaving_atom": 88}, {"atoms": "Si2–O4", "group": "O(Si)", "length_ang": 1.657, "bond_order": 0.68, "charge": -1.01, "hydrogen_bonds_accepted": 0, "angle_from_the_leaving_atom": 93}, {"atoms": "Si2–F11", "group": "F", "length_ang": 1.712, "bond_order": 0.51, "charge": -0.65, "hydrogen_bonds_accepted": 0, "angle_from_the_leaving_atom": 177}]}, {"point": "saddle 6", "what": "Between the two ends of its descents, H25 moves from O15 to O10.", "unstable_mode_per_cm": "510i", "that_mode_mostly_changes": ["O10–H25", "O15–H25"], "free_energy_at_25_C_kJ_per_mol": {"ωB97M-V": 42.5, "PBE0-D3(BJ)": 45.2, "r²SCAN-D4": 39.5, "LC-ωPBE-D3(BJ)": 44.0, "ωB97M-V in C-PCM": 45.9}, "energy_without_thermal_terms_by_ωB97M-V_kJ_per_mol": -34.9, "note": "By ωB97M-V, with the thermal terms, it lies under a neighbouring minimum, and so is no barrier from that side.", "centre": "Si2", "centre's_charge": 1.92, "centre's_neighbours": [{"atoms": "Si2–O10", "group": "O(Si), which leaves", "length_ang": 1.857, "bond_order": 0.42, "charge": -0.92, "hydrogen_bonds_accepted": 1}, {"atoms": "Si2–O1", "group": "OH", "length_ang": 1.686, "bond_order": 0.66, "charge": -0.85, "hydrogen_bonds_accepted": 1, "angle_from_the_leaving_atom": 86}, {"atoms": "Si2–O3", "group": "OH", "length_ang": 1.674, "bond_order": 0.69, "charge": -0.87, "hydrogen_bonds_accepted": 1, "angle_from_the_leaving_atom": 86}, {"atoms": "Si2–O4", "group": "O(Si)", "length_ang": 1.649, "bond_order": 0.69, "charge": -1.01, "hydrogen_bonds_accepted": 0, "angle_from_the_leaving_atom": 92}, {"atoms": "Si2–F11", "group": "F", "length_ang": 1.699, "bond_order": 0.52, "charge": -0.64, "hydrogen_bonds_accepted": 0, "angle_from_the_leaving_atom": 176}], "other_changing_bonds": [{"atoms": "O10–H25", "length_ang": 1.226, "bond_order": 0.39}, {"atoms": "O15–H25", "length_ang": 1.192, "bond_order": 0.43}]}, "intermediate 3", "saddle 4", "the products' complex"], "barrier_at_25_C_kJ_per_mol": {"ωB97M-V": 57.0, "PBE0-D3(BJ)": 62.6, "r²SCAN-D4": 56.4, "LC-ωPBE-D3(BJ)": 61.0, "ωB97M-V in C-PCM": 65.1}}, "net_reaction": {"about": "That bond's reaction with the neutral reagent, between separate molecules in the continuum with no explicit water, each at 1 mol/L but for water, which is pure. Against eight measured equilibria, ωB97M-V's net reactions are 28 kJ/mol (109%) too favourable for the four in which HF replaces a borate's OH, and 6 (47%) off on average for the rest. Against the NBS tables (Wagman et al., J. Phys. Chem. Ref. Data 11, Suppl. 2, 1982), ωB97M-V in SMD hydrates a lone HF 14 kJ/mol (43%) too weakly, and a water 4 kJ/mol (16%) too strongly, which by itself makes the side with HF too high.", "smiles": "F + O[Si]1(O)O[SiH2]O[SiH2]O[SiH2]O1 >> O[SiH2]O[SiH2]O[SiH2]O[Si](O)(O)F", "free_energy_at_25_C_kJ_per_mol": {"ωB97M-V": -5.7, "PBE0-D3(BJ)": -5.5, "r²SCAN-D4": -10.5, "LC-ωPBE-D3(BJ)": -3.1, "CCSD(T)": -1.9, "ωB97M-V in C-PCM": -3.5}, "energy_without_thermal_terms_by_ωB97M-V_kJ_per_mol": -48.8}, "other_saddles_or_held_points": {"about": "These are the structures' own B3LYP-D4 energies, with no thermal terms, above the reactants' complex. None is on the paths above.", "list": [{"between": ["intermediate 4", "intermediate 1"], "is_a_saddle": true, "energy_kJ_per_mol": 48.6, "changing_bonds_ang": ["O–H 1.51", "O–H 1.23", "O–H 1.19", "O–H 1.03"]}]}, "starts_in_the_search": 10097, "series": ["Si(OH)₂ in a ring of O and SiH₂, in which what changes is the ring's size", "Si(OH)₂–O in the ring Si(OH)₂O(SiH₂O)₃ with each etchant"], "structures_ang": {"the separate cluster": ["O -2.211 0.746 1.467", "Si -0.635 1.121 1.252", "O -0.137 2.342 2.213", "O -0.339 1.629 -0.256", "Si 0.154 1.433 -1.803", "O 0.907 -0.010 -1.973", "Si 0.904 -1.643 -1.851", "O 0.409 -2.089 -0.355", "Si 0.445 -1.830 1.262", "O 0.181 -0.243 1.573", "H -2.886 1.430 1.338", "H -0.275 2.275 3.170", "H -1.032 1.480 -2.681", "H 1.126 2.494 -2.123", "H -0.047 -2.215 -2.824", "H 2.286 -2.110 -2.078", "H 1.777 -2.171 1.799", "H -0.627 -2.641 1.869"], "the reactants' complex": ["O -2.727 1.930 1.663", "Si -1.598 1.134 0.802", "O -0.167 1.084 1.601", "O -1.370 1.840 -0.643", "Si -1.011 1.693 -2.233", "O -0.499 0.143 -2.513", "Si -1.165 -1.343 -2.821", "O -1.669 -2.007 -1.419", "Si -2.216 -1.918 0.121", "O -2.161 -0.368 0.641", "F 1.583 -2.148 0.135", "Cl 2.391 2.250 0.466", "O 2.035 -0.290 -1.266", "O 1.130 -1.035 2.392", "O 3.308 0.223 2.673", "H -2.556 2.844 1.938", "H 0.629 1.554 1.220", "H 0.100 2.599 -2.562", "H -2.227 1.948 -3.028", "H -2.316 -1.167 -3.728", "H -0.102 -2.186 -3.392", "H -3.624 -2.358 0.151", "H -1.356 -2.752 0.979", "H 3.416 0.660 3.533", "H 1.784 -1.306 -0.501", "H 1.229 -0.105 -1.793", "H 2.183 0.524 -0.714", "H 1.272 -1.555 1.540", "H 2.043 -0.569 2.590", "H 0.516 -0.270 2.142", "H 3.143 0.952 2.024"], "saddle 1": ["O -0.751 0.593 -1.652", "Si -0.547 1.056 -0.118", "O -0.322 2.781 -0.392", "O 0.857 0.753 0.633", "Si 1.608 -0.400 1.536", "O 0.687 -0.851 2.812", "Si -0.746 -1.495 3.283", "O -1.985 -0.476 2.945", "Si -2.847 0.262 1.765", "O -1.873 1.170 0.796", "F -0.871 -1.161 0.346", "Cl 1.655 0.859 -3.550", "O 1.106 3.581 -2.208", "O -0.281 -2.662 -1.376", "O 2.016 -1.969 -2.266", "H 0.003 0.658 -2.292", "H -0.224 3.359 0.385", "H 2.821 0.237 2.082", "H 1.949 -1.568 0.704", "H -0.690 -1.616 4.752", "H -0.960 -2.810 2.650", "H -3.755 1.216 2.429", "H -3.600 -0.723 0.967", "H -0.566 -1.964 -0.551", "H 0.605 4.147 -2.820", "H 0.315 3.164 -1.213", "H 1.357 2.772 -2.730", "H 0.651 -2.397 -1.728", "H -0.211 -3.564 -1.017", "H 1.958 -1.060 -2.649", "H 2.637 -1.891 -1.524"], "intermediate 1": ["O -0.674 -0.916 -1.231", "Si 0.099 -0.535 0.206", "O 0.783 0.983 -0.634", "O 1.657 -1.018 0.456", "Si 2.360 -2.125 1.442", "O 1.830 -1.935 2.984", "Si 0.557 -1.883 4.013", "O -0.341 -0.537 3.757", "Si -1.332 0.292 2.746", "O -0.624 0.489 1.280", "F -0.547 -1.927 0.971", "Cl 2.623 0.681 -3.030", "O -1.463 2.129 -3.798", "O -0.993 2.870 -1.198", "O -0.206 -0.052 -3.613", "H -1.197 -1.733 -1.206", "H 1.430 0.882 -1.393", "H 2.057 -3.497 0.985", "H 3.810 -1.860 1.432", "H -0.282 -3.086 3.833", "H 1.100 -1.794 5.381", "H -1.531 1.636 3.319", "H -2.614 -0.432 2.612", "H -0.744 0.836 -3.728", "H 0.775 0.198 -3.543", "H -0.661 3.771 -1.051", "H -2.411 2.007 -3.967", "H 0.133 1.712 -0.860", "H -1.753 2.779 -0.598", "H -1.397 2.486 -2.879", "H -0.444 -0.421 -2.692"], "saddle 2": ["O -0.896 -0.528 1.853", "Si -1.393 -0.474 0.198", "O -1.706 -1.837 -0.677", "O -1.333 0.998 -0.532", "Si -0.750 1.686 -1.898", "O -0.751 0.591 -3.118", "Si -0.376 -0.876 -3.738", "O 0.633 -1.683 -2.727", "Si 1.075 -1.953 -1.178", "O 0.398 -0.785 -0.190", "F -2.969 -0.280 0.726", "Cl -1.795 1.445 3.769", "O 1.359 -1.253 2.709", "O 1.901 0.835 0.801", "O 0.473 2.680 1.959", "H -1.325 0.103 2.550", "H -2.634 -2.108 -0.727", "H -1.647 2.794 -2.273", "H 0.633 2.156 -1.673", "H 0.336 -0.680 -5.016", "H -1.620 -1.649 -3.920", "H 2.530 -1.740 -1.060", "H 0.683 -3.304 -0.752", "H 1.998 -0.617 2.337", "H 0.993 3.283 2.513", "H 2.459 1.264 0.133", "H 0.048 -0.827 2.188", "H 1.132 0.009 0.259", "H 1.364 1.568 1.256", "H -0.231 2.326 2.555", "H 1.412 -1.144 3.672"], "intermediate 2": ["O 1.831 2.122 -0.641", "Si 0.367 1.387 -0.464", "O 0.022 -0.110 -1.219", "O -0.738 1.905 0.640", "Si -2.347 2.109 0.872", "O -2.973 0.646 1.288", "Si -2.486 -0.840 1.785", "O -0.906 -0.782 2.218", "Si 0.528 -0.034 2.393", "O 1.158 0.373 0.886", "F -0.338 2.181 -1.765", "Cl 3.305 -3.149 -1.005", "O 0.425 -2.389 -0.377", "O -1.147 -0.399 -3.465", "O 3.428 -0.457 0.411", "H 1.879 2.748 -1.380", "H -0.746 0.119 -4.183", "H -2.523 3.055 1.989", "H -3.020 2.566 -0.358", "H -2.631 -1.796 0.671", "H -3.286 -1.234 2.959", "H 1.504 -0.979 2.961", "H 0.377 1.185 3.203", "H 0.218 -1.097 -0.834", "H 2.150 -0.003 0.657", "H -2.073 -0.107 -3.433", "H -0.179 -3.005 -0.822", "H -0.447 -0.161 -2.131", "H 1.347 -2.692 -0.608", "H 3.420 -1.331 -0.074", "H 3.881 0.169 -0.177"], "saddle 3": ["O 1.859 2.147 -0.599", "Si 0.390 1.410 -0.457", "O 0.060 -0.071 -1.211", "O -0.719 1.920 0.651", "Si -2.330 2.114 0.867", "O -2.959 0.644 1.253", "Si -2.471 -0.851 1.726", "O -0.902 -0.792 2.198", "Si 0.525 -0.038 2.406", "O 1.177 0.385 0.914", "F -0.299 2.239 -1.749", "Cl 3.241 -3.104 -1.109", "O 0.426 -2.323 -0.431", "O -1.064 -0.211 -3.542", "O 3.456 -0.475 0.441", "H 1.915 2.784 -1.327", "H -1.748 0.466 -3.675", "H -2.523 3.041 1.997", "H -2.992 2.589 -0.362", "H -2.585 -1.782 0.588", "H -3.296 -1.277 2.872", "H 1.494 -0.984 2.984", "H 0.351 1.172 3.224", "H 0.248 -1.160 -0.821", "H 2.152 0.009 0.691", "H -1.527 -1.057 -3.650", "H -0.202 -2.919 -0.873", "H -0.391 -0.085 -2.120", "H 1.349 -2.632 -0.688", "H 3.431 -1.322 -0.085", "H 3.935 0.163 -0.112"], "intermediate 3": ["O -0.369 -2.206 0.261", "Si -1.023 -0.813 0.920", "O -0.109 0.128 1.944", "O -2.399 -0.215 0.266", "Si -3.080 0.843 -0.774", "O -2.643 2.375 -0.378", "Si -1.535 3.320 0.372", "O -0.032 2.718 0.111", "Si 0.919 1.506 -0.419", "O 0.017 0.084 -0.469", "F -1.816 -1.630 2.151", "Cl 3.242 -1.182 -2.351", "O 2.236 -2.371 0.152", "O 2.550 -0.872 2.187", "O 0.184 -1.037 -2.721", "H -0.705 -3.026 0.658", "H 1.680 -0.414 2.191", "H -2.632 0.565 -2.154", "H -4.544 0.734 -0.641", "H -1.610 4.673 -0.209", "H -1.792 3.325 1.825", "H 1.312 1.746 -1.818", "H 2.072 1.366 0.478", "H 2.601 -1.945 -0.703", "H 0.024 -0.408 -1.390", "H 3.208 -0.168 2.068", "H 1.225 -2.356 0.100", "H -0.401 0.124 2.869", "H 2.467 -1.757 0.956", "H 1.164 -1.185 -2.758", "H -0.212 -1.923 -2.723"], "saddle 4": ["O 1.395 1.658 1.183", "Si 1.141 0.248 0.391", "O 1.404 -1.211 1.124", "O 0.097 0.249 -0.855", "Si -1.146 1.081 -1.521", "O -1.155 2.617 -0.954", "Si -1.221 3.666 0.301", "O -1.488 2.858 1.703", "Si -1.150 1.554 2.629", "O -0.630 0.297 1.663", "F 2.546 0.189 -0.494", "Cl -2.468 -1.983 1.262", "O 1.345 -3.210 -0.640", "O 2.801 -1.957 -2.349", "O -1.102 -3.140 -1.248", "H 2.203 2.145 0.961", "H 0.845 -1.430 1.886", "H -2.418 0.418 -1.177", "H -0.930 1.133 -2.979", "H 0.056 4.401 0.376", "H -2.361 4.579 0.092", "H -2.400 1.105 3.272", "H -0.109 1.885 3.614", "H 2.364 -1.775 -3.197", "H -1.274 -0.473 1.510", "H 0.338 -3.194 -0.930", "H 1.413 -2.552 0.113", "H 1.903 -2.794 -1.395", "H 2.836 -1.095 -1.890", "H -1.260 -2.524 -1.982", "H -1.574 -2.744 -0.467"], "the products' complex": ["O 0.244 -2.879 0.180", "Si 1.125 -1.983 -0.832", "O 1.989 -0.848 -0.051", "O 0.290 -1.314 -2.034", "Si -1.050 -0.904 -2.879", "O -1.189 0.722 -2.901", "Si -1.400 2.189 -2.225", "O -0.661 2.224 -0.746", "Si -1.031 2.408 0.857", "O -0.675 1.039 1.699", "F 2.158 -3.024 -1.487", "Cl -2.161 -1.592 1.574", "O 1.498 -0.181 2.410", "O 0.250 -2.066 3.579", "O 2.109 1.515 -1.115", "H 2.708 2.128 -0.662", "H 2.089 0.069 -0.474", "H -0.880 -1.361 -4.270", "H -2.233 -1.500 -2.227", "H -0.744 3.188 -3.086", "H -2.841 2.452 -2.038", "H -2.471 2.717 0.961", "H -0.155 3.455 1.409", "H -1.241 0.218 1.621", "H 1.211 1.875 -0.972", "H 0.712 0.421 2.198", "H 1.075 -0.986 2.912", "H 0.625 -2.948 3.421", "H -0.585 -2.043 3.055", "H 1.784 -0.516 1.498", "H -0.547 -2.477 0.627"], "saddle 5": ["O 0.497 2.179 0.447", "Si -0.691 1.076 0.054", "O -2.275 1.506 0.086", "O -0.655 0.247 1.530", "Si -1.803 -0.466 2.460", "O -2.604 -1.604 1.591", "Si -2.616 -2.628 0.312", "O -1.185 -2.581 -0.477", "Si 0.108 -1.718 -1.018", "O -0.242 -0.123 -0.961", "F -0.697 2.213 -1.736", "Cl 3.214 -0.021 -2.055", "O 2.871 1.108 0.671", "O 0.957 1.504 -3.284", "O 1.951 -0.568 2.324", "H 0.583 2.897 -0.201", "H -2.587 2.002 -0.685", "H -2.793 0.513 2.947", "H -1.094 -1.120 3.579", "H -3.698 -2.210 -0.603", "H -2.822 -4.003 0.807", "H 0.344 -2.090 -2.423", "H 1.253 -2.044 -0.149", "H 1.351 2.288 -3.706", "H 1.011 -0.359 2.126", "H 3.025 0.688 -0.244", "H 2.005 1.628 0.590", "H 0.192 1.832 -2.555", "H 1.710 0.998 -2.827", "H 2.066 -1.495 2.057", "H 2.623 0.351 1.342"], "intermediate 4": ["O -0.278 -2.240 0.070", "Si -0.937 -0.899 0.865", "O -0.103 -0.184 2.136", "O -2.371 -0.273 0.321", "Si -3.033 0.670 -0.831", "O -2.703 2.255 -0.546", "Si -1.808 3.297 0.346", "O -0.298 2.692 0.549", "Si 0.775 1.588 -0.022", "O 0.037 0.131 -0.263", "F -1.771 -1.930 1.947", "Cl 3.286 -1.229 -2.507", "O 2.290 -2.421 0.052", "O 2.585 -1.015 2.153", "O 0.376 -0.779 -2.548", "H -0.634 -3.086 0.383", "H 1.680 -0.630 2.232", "H -2.502 0.322 -2.166", "H -4.498 0.495 -0.775", "H -1.734 4.575 -0.390", "H -2.411 3.469 1.682", "H 1.250 2.011 -1.357", "H 1.889 1.514 0.936", "H 2.674 -1.997 -0.782", "H 0.187 -0.382 -1.570", "H 3.179 -0.254 2.056", "H 1.269 -2.383 -0.021", "H -0.423 -0.442 3.013", "H 2.519 -1.833 0.875", "H 0.121 -0.113 -3.214", "H 1.388 -0.926 -2.623"], "saddle 6": ["O -0.372 -2.166 0.200", "Si -0.935 -0.760 0.940", "O 0.004 0.025 2.084", "O -2.338 -0.088 0.394", "Si -3.050 0.798 -0.774", "O -2.657 2.385 -0.597", "Si -1.683 3.414 0.225", "O -0.182 2.764 0.350", "Si 0.850 1.619 -0.198", "O 0.068 0.155 -0.327", "F -1.756 -1.653 2.129", "Cl 3.179 -1.668 -2.563", "O 2.192 -2.509 0.110", "O 2.662 -0.925 2.046", "O 0.292 -0.823 -2.527", "H -0.759 -2.977 0.565", "H 1.779 -0.496 2.138", "H -2.604 0.356 -2.111", "H -4.512 0.669 -0.620", "H -1.611 4.677 -0.533", "H -2.201 3.620 1.592", "H 1.276 1.939 -1.576", "H 1.995 1.559 0.721", "H 2.570 -2.198 -0.781", "H 0.153 -0.371 -1.432", "H 3.277 -0.202 1.844", "H 1.178 -2.414 0.068", "H -0.279 -0.120 3.000", "H 2.490 -1.859 0.860", "H 1.245 -1.140 -2.609", "H -0.272 -1.610 -2.620"]}, "run_times": ["search by a learned potential (OrbMol-v2) plus a model of solvation (31 atoms): 963 s on 32 vCPUs (AMD EPYC).", "convergence of saddles, with the descents to their ends, by B3LYP-D4 in C-PCM water, in PySCF, 8 runs (31 atoms): 764 to 1,546 s each on 16 vCPUs (AMD EPYC, Intel Xeon).", "relaxation of the lowest candidates by B3LYP-D4 in C-PCM water, in PySCF, 7 runs (31 atoms): 567 to 1,006 s each on 16 vCPUs (AMD EPYC, Intel Xeon).", "vibrations by B3LYP-D4 in C-PCM water, in PySCF, 13 runs (31 atoms): 1,093 to 2,024 s each on 32 vCPUs (AMD EPYC, Intel Xeon).", "def2-TZVPD single points in PySCF, in four functionals in SMD water, and in ωB97M-V also in C-PCM and a vacuum, 14 runs (31 atoms): 807 to 1,718 s each on 8 vCPUs (AMD EPYC, Intel Xeon).", "search by a learned potential (OrbMol-v2) plus a model of solvation, 3 runs (13 to 20 atoms): 255 to 340 s each on 16 vCPUs (AMD EPYC, Intel Xeon).", "relaxation of the lowest candidates by B3LYP-D4 in C-PCM water, in PySCF, 2 runs (18 to 20 atoms): 297 to 342 s each on 8 vCPUs (AMD EPYC).", "vibrations by B3LYP-D4 in C-PCM water, in PySCF, 2 runs (18 to 20 atoms): 242 to 442 s each on 16 vCPUs (AMD EPYC).", "relaxation of the lowest candidates by B3LYP-D4 in C-PCM water, in PySCF, 2 runs (2 to 13 atoms): 12 to 258 s each on 4 vCPUs (AMD EPYC).", "vibrations by B3LYP-D4 in C-PCM water, in PySCF, 2 runs (2 to 13 atoms): 7 to 166 s each on 4 vCPUs (AMD EPYC).", "search by a learned potential (OrbMol-v2) plus a model of solvation (2 atoms): 11 s on 4 vCPUs (AMD EPYC).", "def2-TZVPD single points in PySCF, in four functionals in SMD water, and in ωB97M-V also in C-PCM and a vacuum, 4 runs (2 to 20 atoms): 11 to 614 s each on 4 vCPUs (AMD EPYC, Intel Xeon)."]}